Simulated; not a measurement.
{"formula": "La3Ir2Ga4", "space_group": "C2/m", "property": "orbital make-up of the electronic states", "method": {"name": "r²SCAN, with Löwdin's projections of the states", "program": "our DFT code", "known_error": "In our tests on 61 crystals, our DFT code and VASP agreed within 0.05 eV on a centre and 1 point on a share nine times in ten, but another choice of orbitals often changes a share by 10 to 60% of itself, and typically moves a centre by 0.1 eV, or by 0.3 for an early metal's d and 0.7 for a metal's p."}, "notes": ["Our DFT code projects the states on free atoms' orbitals, made orthogonal by Löwdin's method, and our own script averages over energy, so counts and shares are approximate.", "A shell's centre is the mean energy of the middle 80% of its filled states, over all its element's atoms, and its marks are the means around their 10% and 90% points. Its count includes its share of the bonds, so a formally empty shell has one too.", "Energies are from the Fermi level, and states are counted down to −12 eV, or −17 for La 5d, Ga 4s and Ga 4p. A shell may have gaps between its marks, so its centre is a mean and needn't be a level. Weight in a distant band can pull a mark far out, and the centre too.", "Densities of states are of both spins, and are converged to about 5%, except beside narrow peaks and in dips. Those at the Fermi level are averaged over about 0.1 eV, so beside a steep edge they take in its tail.", "The rest of the states lies in shells that aren't named, such as most elements' outer s, or in no orbital, as between the atoms. Most metals' empty p shells aren't projected on, so their neighbours' counts and shares take in part of that weight.", "The d shell of La is wide enough to take in part of the neighbours' states, so its weight in the filled states and at the Fermi level can be too high.", "The f shell of La is empty in the free atom, so its count is mixed in from other states, and its weight in the filled states and at the Fermi level depends much on the projection.", "These states are calculated without spin–orbit coupling, which would split Ir 5d."], "values": {"filled_shells": {"La 5d": {"electrons_per_atom": 2.1, "centre_eV": -2.36, "lower_mark_eV": -6.6, "upper_mark_eV": -0.3}, "La 4f": {"electrons_per_atom": 0.2, "centre_eV": -1.65, "lower_mark_eV": -4.4, "upper_mark_eV": -0.2}, "Ir 5d": {"electrons_per_atom": 8.0, "centre_eV": -2.71, "lower_mark_eV": -4.4, "upper_mark_eV": -1.3}, "Ga 4s": {"electrons_per_atom": 1.2, "centre_eV": -6.54, "lower_mark_eV": -8.0, "upper_mark_eV": -2.7}, "Ga 4p": {"electrons_per_atom": 2.1, "centre_eV": -2.47, "lower_mark_eV": -5.8, "upper_mark_eV": -0.5}}, "states_at_the_fermi_level_per_eV_per_atom": 0.68, "mean_states_per_eV_per_atom_in_ranges_from_the_fermi_level": {"−1.5 to 0 eV": 0.64, "−0.3 to 0 eV": 0.59, "0 to 0.3 eV": 0.67, "0 to 1.5 eV": 0.68}, "shares_at_the_fermi_level_percent": {"La 5d": 44, "Ga 4p": 27, "Ir 5d": 14, "La 4f": 4, "Ga 4s": 4, "the rest": 7}, "states_at_the_fermi_level_per_eV_per_atom_of_its_element": {"La 5d": 0.9, "La 4f": 0.088, "Ir 5d": 0.43, "Ga 4s": 0.057, "Ga 4p": 0.41}}, "structure": {"cell": {"a": 10.766, "b": 4.572, "c": 8.424, "beta": 103.03}, "sites": [["La", "2a", 0, 0, 0], ["La", "4i", 0.3877, 0, 0.2997], ["Ir", "4i", 0.3118, 0, 0.6316], ["Ga", "4i", 0.1075, 0, 0.4113], ["Ga", "4i", 0.2819, 0, 0.9159]], "relaxed_in": "r²SCAN", "starting_structure": "a calculated one from the Alexandria database"}, "ground_state": {"method": "r²SCAN", "program": "our DFT code", "energy_above_hull_meV_per_atom": 75, "magnetic_order": "none"}, "notes_on_the_results": {"notes": ["Within 1.5 eV of the Fermi level the density of states, per eV and atom and averaged over about 0.1 eV, is highest (0.91) at +1.00 eV. Within 1.5 eV of the Fermi level it is lowest (0.43) at −0.35 eV."]}, "run_times": {"this_property": ["Our DFT code, r²SCAN single point with density of states (9 atoms, 405 k-points, 2,048-point k-mesh for the density of states): 38 s on 16 vCPUs (AMD EPYC)."]}}